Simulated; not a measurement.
{"fragment": "CCH2CC(O)O", "formula": "C4H2O2", "face": "Ir(100)", "about": "Part of a network of reactions for the thermal atomic layer deposition of Ir on itself. The slab was cut from the crystal at rev-vdW-DF2's lattice (a = 3.859 Å), and is 7.7 Å thick, with its lowest 60% of atoms held. In rev-vdW-DF2 its surface energy is 22% above that of the lowest face that was tried, (111). In rev-vdW-DF2's tests of this slab with Cl, CO and an adatom, a finer k-mesh than the energies' moved an energy of adsorption by up to 0.009 eV (0.5%), a wider cell (where the site was the same) by 0.02 eV (0.9%), and more held layers by 0.06 eV (3.3%), where the percentages are of those energies' mean size. This face is as it was cut. A real clean Ir(100) takes on a denser, nearly hexagonal top layer, which many adsorbates undo, and which wasn't calculated.", "method": "Plane-wave PAW DFT. rev-vdW-DF2 made the structures and vibrations, from starts that learned potentials proposed, and r²SCAN+rVV10, optB88-vdW and RPBE are single points on those structures. optB88-vdW is close kin to rev-vdW-DF2, so their agreement shows little, and RPBE has no dispersion, so it binds large fragments too weakly. A star marks what is adsorbed. Each fragment is alone in its cell on a clean face, where a film that grows is crowded and rough. Energies are electronic, with no zero-point energy unless they say so. The slab is Ir80, with its lowest 48 atoms held, in a cell of 1.19 nm² by 25 Å, with a dipole correction. Its k-mesh is 2×2 shifted for structures and 3×3 shifted for energies, which are extrapolated from a Gaussian smearing of 0.2 eV. Each energy had a search for lower electronic states. rev-vdW-DF2's also tested for a magnet, and the other methods have spin only where it found one. Free molecules and solids were relaxed in rev-vdW-DF2 too, in cells and meshes of their own, and each method has one cutoff for them and the slab. Atoms count as bonded within 1.22 times the sum of their covalent radii plus 0.1 Å, and hollows of different stacking aren't told apart. Wavenumbers are with the slab held still, so by the reduced mass the stretch of a bond to one of its atoms is too low, by up to about half where that atom is much the lighter.", "search": "The learned potential PET-MAD relaxed 112 starts, which were made by docking it at random sites. It then tried 96 changes to the lowest. Another learned potential relaxed 144 more starts. DFT relaxed 2 of the proposed structures.", "known_errors": ["Against 9 binding energies of H, O and small molecules on Ru, Rh and Ir, derived from measurements, the mean absolute error was 0.33 eV (29% of the mean size) in rev-vdW-DF2, 0.49 (43%) in r²SCAN+rVV10, 0.33 (29%) in optB88-vdW and 0.29 (25%) in RPBE. In rev-vdW-DF2, all of them were too strong. RPBE's error is mostly that of NH₃ and two alkanes, which it binds too weakly or not at all. In rev-vdW-DF2, 7 differences between them of over 0.2 eV (0.61 on average) were 25% off, and 100% had the right sign. So rev-vdW-DF2 missed our pass mark (0.2 eV and 25%, with differences under 50% off and 85% right in sign). Trends between faces are barely tested. No measured case had a halogen, a precursor or a large ligand, or was on Mo or a compound.", "A random 75 early fragments were searched again, about three times as hard and from another seed. In rev-vdW-DF2 that found a state over 0.1 eV lower (3% of a mean formation energy) in 6 of them, by at most 0.8 eV. The larger ones among them had had about 50 to 65 starts on PET-MAD, where later ones have 112."], "first_starts_that_became_something_else_on_PET-MAD": {"cyclo[C(C(O)2)CCH2]*": 9, "cyclo[C(O)CCH2CO]*": 4, "CH2C(C)C(O)O*": 2, "CCH2C(O)CO*": 1, "others": 1}, "formation_energy_eV": {"reaction": "4 CH4(g) + 2 H2O(g) → CCH2CC(O)O* + 9 H2(g)", "rev-vdW-DF2": 4.05, "r²SCAN+rVV10": 4.42, "optB88-vdW": 4.02, "RPBE": 5.92, "range": "1.90 eV, 41% of their mean size (0.40 eV without RPBE)", "signs": "agree"}, "in_rev-vdW-DF2": {"bonded": "C to 2 Ir (×2); O to 2 Ir", "bonds_to_the_slab_Å": {"C1–Ir(s)": [1.93, 1.93], "C5–Ir(s)": [2.09, 2.09], "O7–Ir(s)": [2.12, 2.12]}, "own_bonds_Å": {"C1–C2": 1.49, "C2–H3": 1.1, "C2–H4": 1.1, "C2–C5": 1.54, "C5–C6": 1.49, "C6–O7": 1.42, "C6–O8": 1.2}, "bader_charge_e": -0.92, "bader_charges_e": {"C1": -0.29, "C2": 0.06, "H3": 0.06, "H4": 0.06, "C5": -0.24, "C6": 1.43, "O7": -0.93, "O8": -1.07}, "work_function_eV": {"clean": 5.81, "with_it": 5.91}, "d_band_centre_of_the_bonded_atoms_when_clean_eV": -2.02, "largest_move_of_a_slab_atom_Å": 0.12, "wavenumbers_cm-1": "55 165 240 273 297 321 408 440 501 501 546 661 711 811 916 932 1039 1082 1116 1200 1399 1720 2920 2964", "poses_and_their_eV_above_it_on_the_structures_mesh": [["C to 2 Ir (×2); O to 2 Ir", 0.0], ["C to 2 Ir (×2); O to 1 Ir (×2)", 0.61]], "structure_Å": "C1 0.00 0.00 1.38; C2 0.00 1.04 2.45; H3 0.89 0.99 3.10; H4 -0.90 0.99 3.09; C5 0.00 2.33 1.60; C6 0.00 3.60 2.38; O7 0.00 4.79 1.61; O8 0.00 3.69 3.58; Ir(s) -1.37 -0.50 0.12; Ir(s) 1.37 -0.50 0.12; Ir(s) -1.38 2.26 0.04; Ir(s) 1.38 2.26 0.04; Ir(s) -1.44 4.96 0.06; Ir(s) 1.44 4.97 0.05"}, "run_times": ["a search for a fragment's poses with the learned potential PET-MAD (88 atoms): 592 s on 16 vCPUs (AMD EPYC).", "relaxations with a learned potential, and not DFT (88 atoms): 34 s on one shared H100.", "rev-vdW-DF2 relaxation of a slab, 3 runs (80 to 88 atoms): 58 to 491 s each on 16 vCPUs (Intel Xeon).", "rev-vdW-DF2 single point on a slab, with a search for lower electronic states, 3 runs (80 to 88 atoms): 29 to 641 s each on 16 vCPUs (AMD EPYC).", "r²SCAN+rVV10 single point on a slab, with a search for lower electronic states, 2 runs (80 to 88 atoms): 193 to 725 s each on 16 vCPUs (AMD EPYC, Intel Xeon).", "optB88-vdW single point on a slab, with a search for lower electronic states, 2 runs (80 to 88 atoms): 49 to 177 s each on 16 vCPUs (AMD EPYC, Intel Xeon).", "RPBE single point on a slab, with a search for lower electronic states, 2 runs (80 to 88 atoms): 56 to 178 s each on 16 vCPUs (AMD EPYC, Intel Xeon).", "rev-vdW-DF2 force constants of an adsorbate by finite differences in the DFT code, 2 runs (88 atoms): 432 to 553 s each on 16 vCPUs (AMD EPYC)."]}